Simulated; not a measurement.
{"formula": "BaCaTiO4", "space_group": "P2_1/m", "property": "Bader charges", "method": {"name": "r²SCAN, with Bader's analysis of the density", "program": "our DFT code", "known_error": "In our tests on over 100 crystals, our DFT code's and VASP's mean charges of an element differed by 0.01 e in the median, and by about 0.3 e at most, in perchlorates, where our DFT code's match a calculation with all the electrons."}, "notes": ["A Bader charge is not an oxidation state: in a salt it's usually smaller, and in an alloy it also counts how the atoms share the space.", "Our own script averages the atoms' charges, and gives any maximum of the density on a bond between two like atoms of a non-metal or metalloid to those atoms.", "The remaining notes are on the crystal's structure and ground state.", "In a wide-gap oxide of Ti, V, Nb, Ta, Mo or W, the gap in r²SCAN is typically 0 to 15% below the measured edge of absorption, by our tests."], "structure": {"cell": {"a": 5.854, "b": 5.942, "c": 7.116, "beta": 108.02}, "sites": [["Ba", "2e", 0.2229, 0.25, 0.4374], ["Ca", "2e", 0.3132, 0.25, 0.9643], ["Ti", "2e", 0.7648, 0.25, 0.831], ["O", "2e", 0.9528, 0.25, 0.6696], ["O", "2e", 0.9672, 0.25, 0.0759], ["O", "4f", 0.4497, 0.5173, 0.2122]], "relaxed_in": "r²SCAN", "starting_structure": "a calculated one from the Alexandria database"}, "values": {"mean_charges_e": {"Ba": 1.6, "Ca": 1.58, "Ti": 2.14, "O": -1.33}, "mean_basin_volumes_Å3": {"Ba": 25.8, "Ca": 12.4, "Ti": 8.0, "O": 17.9}}, "ground_state": {"method": "r²SCAN", "program": "our DFT code", "energy_above_hull_meV_per_atom": 98, "magnetic_order": "none"}, "run_times": {"this_property": ["Our DFT code, r²SCAN single point with Bader charges (14 atoms, 160 k-points): 30 s on 4 vCPUs (AMD EPYC)."]}}